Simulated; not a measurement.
{"formula": "BaS", "space_group": "Fm-3m", "property": "lattice thermal conductivity", "of": {"temperature_K": 600}, "method": {"name": "the phonons' Boltzmann equation with three-phonon, four-phonon and isotope scattering, and wave-like tunnelling between branches, on forces from r²SCAN+rVV10", "program": "The DFT code, phono3py 4.13 and FourPhonon 1.3, with our own scripts for the force constants", "known_error": "In our test of r²SCAN near 300 K on 7 crystals with such strongly damped phonons, it was typically a factor of 1.4 from the measured value, and mostly too low."}, "notes": ["The conductivity is a mean over directions, for the perfect lattice as it is at 0 K, whether or not that survives to this temperature.", "The force constants were fitted to the forces in 72 randomly displaced supercells, with Born charges found by perturbation theory with r²SCAN.", "The strongest bonds set the cubic forces' share, which says little of a loosely held atom.", "The carriers' medians are weighted by the heat that each mode carries, and that of the free path needn't be the product of the other two. These medians follow whichever modes still carry the heat, so more scattering can raise them.", "Branches are counted from the lowest at each wavevector.", "The phonons' mesh has 9,261 wavevectors, and a listed mode's share of the heat is that of all its equivalent wavevectors together. The modes nearest Γ also stand for the longer waves that the mesh misses, so their shares, and those of the lowest frequencies, depend on the mesh. The four-phonon rates are sampled at random, so the lifetime and share of a mode that is scattered mostly that way can be far off.", "Tunnelling between branches is in the conductivity, and is left out of the shares of the heat and of the medians.", "The grains' walls are taken to scatter every phonon.", "Wavevectors q are in the reciprocal axes of the conventional cell.", "The remaining notes are on the crystal's structure and ground state.", "The gap in r²SCAN+rVV10 is typically 20 to 30% too narrow, by our tests."], "caution": "Some of these results are doubtful; see the notes after them.", "structure": {"cell": {"a": 6.392}, "sites": [["Ba", "4a", 0, 0, 0], ["S", "4b", 0.5, 0.5, 0.5]], "relaxed_in": "r²SCAN+rVV10", "starting_structure": "a measured one from the Crystallography Open Database"}, "values": {"conductivity_W_per_m_K": 3.7, "isotopically_pure_conductivity_W_per_m_K": 3.7, "conductivity_in_100_nm_grains_W_per_m_K": 2.1, "frequency_below_which_heat_is_carried_in_100_nm_grains_cm-1": {"50%": 62, "90%": 111}, "percent_of_heat_by_the_lowest_three_branches_in_100_nm_grains": 94, "lattice_thermal_diffusivity_mm2_per_s": 3.0, "isochoric_heat_capacity_MJ_per_m3_K": 1.26, "heat_carriers": {"median_free_path_nm": 45, "median_speed_km_per_s": 2.0, "median_lifetime_ps": 20, "percent_of_heat_capacity_that_carries_half_the_heat": 0.85}, "frequency_below_which_heat_is_carried_cm-1": {"50%": 36, "90%": 93}, "percent_of_heat_by_frequency_cm-1": {"0 to 20": 30, "20 to 40": 24, "40 to 60": 15, "60 to 80": 17, "80 to 100": 5, "100 to 120": 5, "over 120": 4}, "percent_of_heat_by_branch": {"1": 41, "2": 25, "3": 32, "4": 0, "5": 0, "6": 3}, "modes_that_carry_the_most_heat": [{"branch": 3, "at": "q = (1/21, 1/21, 1/21)", "equivalent_wavevectors": 8, "frequency_cm-1": 17, "speed_km_per_s": 4.0, "lifetime_ps": 320, "percent_of_heat": 14.3}, {"branch": 1, "at": "q = (2/21, 0, 0)", "equivalent_wavevectors": 6, "frequency_cm-1": 10, "speed_km_per_s": 2.0, "lifetime_ps": 520, "percent_of_heat": 4.0}, {"branch": 2, "at": "q = (2/21, 0, 0)", "equivalent_wavevectors": 6, "frequency_cm-1": 10, "speed_km_per_s": 2.0, "lifetime_ps": 520, "percent_of_heat": 4.0}, {"branch": 1, "at": "q = (2/21, 2/21, 0)", "equivalent_wavevectors": 12, "frequency_cm-1": 15, "speed_km_per_s": 2.0, "lifetime_ps": 300, "percent_of_heat": 3.8}, {"branch": 1, "at": "q = (4/21, 2/21, 0)", "equivalent_wavevectors": 24, "frequency_cm-1": 23, "speed_km_per_s": 2.0, "lifetime_ps": 160, "percent_of_heat": 3.2}, {"branch": 2, "at": "q = (1/7, 1/21, 1/21)", "equivalent_wavevectors": 24, "frequency_cm-1": 20, "speed_km_per_s": 2.8, "lifetime_ps": 41, "percent_of_heat": 1.8}, {"branch": 1, "at": "q = (1/7, 1/21, 1/21)", "equivalent_wavevectors": 24, "frequency_cm-1": 19, "speed_km_per_s": 2.4, "lifetime_ps": 51, "percent_of_heat": 1.7}, {"branch": 3, "at": "q = (2/21, 2/21, 2/21)", "equivalent_wavevectors": 8, "frequency_cm-1": 35, "speed_km_per_s": 4.0, "lifetime_ps": 43, "percent_of_heat": 1.3}], "heat_capacity_weighted_anharmonic_linewidth_percent_of_frequency": 5.9, "cubic_forces_at_classical_thermal_displacements_percent_of_harmonic": 26, "four_phonon_percent_of_heat_carrying_phonons_scattering": 19, "tunnelling_percent_of_conductivity": 2}, "ground_state": {"method": "r²SCAN+rVV10", "program": "dft", "energy_above_hull_meV_per_atom": 0, "magnetic_order": "none"}, "notes_on_the_results": {"notes": ["The conductivity would be 27% higher without four-phonon scattering, and unchanged in the relaxation-time approximation.", "Our own correction for the longest sound waves, which phono3py's mesh samples poorly, gives 11% of the conductivity.", "Tunnelling isn't calculated again for the mean values without four-phonon scattering, with one isotope of each element and in grains, but is held at 0.08 W/(m K).", "By the fitted force constants, the lowest optical mode at Γ is 152 cm⁻¹, with 81% of its kinetic energy on S and 19% on Ba; and the lowest mode of the waves that double the cell, at X, is 64 cm⁻¹, moving the atoms mostly across the wavevector, with 86% of its kinetic energy on Ba and 14% on S.", "At 600 K its phonons are strongly damped. Heat then also shifts their frequencies, which is left out, and can change the value by a third or more.", "A separate calculation of its harmonic spectrum, by frozen waves, found no imaginary mode at its own wavevectors."]}, "run_times": {"this_property": ["Drawing of randomly displaced supercells: 1 s on 4 vCPUs (AMD EPYC).", "r²SCAN+rVV10 single point, 52 runs: from 6 s (30 atoms, 8 k-points) to 25 s (28 atoms, 12 k-points) on 16 vCPUs, summing to 8.1 min.", "r²SCAN+rVV10 single point, 24 runs: from 10 s (16 atoms, 12 k-points) to 18 s (26 atoms, 8 k-points) on 4 vCPUs (AMD EPYC), summing to 6.0 min.", "r²SCAN DFPT permittivity and Born charges with their ground state (2 atoms, 6×6×6 k-mesh, further k-points of its own for the field's response): 8 s on 4 vCPUs (AMD EPYC).", "phono3py and FourPhonon, phonon Boltzmann transport with three-phonon scattering and randomly sampled four-phonon processes, after a fit of force constants to given forces (2 atoms, 9,261 three-phonon q-points): 94 s on 16 vCPUs (AMD EPYC).", "Together these used 3.0 vCPU-hours."]}}